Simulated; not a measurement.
{"formula": "Li2AgSb", "space_group": "F-43m", "property": "spin–orbit splittings at the band edges", "method": {"name": "r²SCAN with spin–orbit coupling", "program": "dft", "known_error": "In our tests on 11 semiconductors with no atom heavier than tellurium, r²SCAN's split-off energies were typically 5% under the measured ones (in Carrier and Wei, arXiv:cond-mat/0403409), while its gaps are usually too narrow, and its spin splittings have had only one test against measurement (Sakano et al., arXiv:1205.3005)."}, "notes": ["The bands, and so the gap, were made self-consistent with spin–orbit coupling, with no atom moved.", "The remaining notes are on the crystal's structure and ground state.", "With spin–orbit coupling a gap in r²SCAN is usually too narrow, so it needn't be nearer the real one than the gap without."], "caution": "The crystal's structure or ground state is in some doubt; see the notes after the results.", "values": {"r²SCAN_gap_without_the_coupling_eV": 0.66, "r²SCAN_gap_with_the_coupling_eV": 0.5, "valence_top_at": "Γ", "conduction_bottom_at": "Γ", "valence_split_off_energy_eV": 0.52, "valence_spin_splitting_meV": 0, "conduction_spin_splitting_meV": 0, "conduction_spin_splitting_coefficient_α_eV_Å": "under 0.05"}, "structure": {"cell": {"a": 6.615}, "sites": [["Li", "4a", 0, 0, 0], ["Li", "4c", 0.25, 0.25, 0.25], ["Ag", "4b", 0.5, 0.5, 0.5], ["Sb", "4d", 0.75, 0.75, 0.75]], "relaxed_in": "r²SCAN", "starting_structure": "a measured one from the Crystallography Open Database"}, "ground_state": {"method": "r²SCAN", "program": "dft", "energy_above_hull_meV_per_atom": 0, "magnetic_order": "none"}, "notes_on_the_results": {"notes": ["Without the coupling, the valence edge at Γ is a threefold level. With it, the edge there is fourfold, counting spins, and a twofold level lies 520 meV lower, which is the split-off energy.", "Without the coupling, the conduction edge isn't a threefold level that lies clear of the other bands, so it gets no split-off energy.", "Spins at the valence edge: the band's two branches lie within 1 meV of each other. At Γ the level is fourfold, or nearly, so no one linear coefficient describes it. In the directions that were tried, a step of 0.004 Å⁻¹ parts the two levels nearest the gap as an α of up to 0.10 eV Å would, which doesn't count.", "Spins at the conduction edge: the band's two branches lie within 1 meV of each other. Near Γ they have no splitting that is linear in k, or one with a coefficient under 0.05 eV Å.", "The remaining notes are on the crystal's structure and ground state.", "Learned potentials relaxed some other structures of this formula and put them higher, and DFT didn't calculate them, so one may still be lower.", "Without spin–orbit coupling, a narrow gap in r²SCAN of a compound of Sb, Te, Hg or Tl can be too wide as well as too narrow."]}, "run_times": {"this_property": ["r²SCAN+SOC single point with band energies (4 atoms, 6×6×6 k-mesh, with a search for the band edges over many further k-points): 11 s on 4 vCPUs (AMD EPYC)."]}}